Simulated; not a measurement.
{"formula": "YPdAuSi2", "space_group": "I-4m2", "property": "phonon-limited electrical resistivity", "method": {"name": "Harmonic phonons and their coupling to the electrons by linear response in PBEsol, with spin–orbit coupling, and then the Boltzmann equation, whose result our own script scales to the converged plasma energy", "program": "dft", "known_error": "In our tests on 16 heavy metals it gave 0.6 to 1.3 times the measured resistivities, and typically 0.85 times."}, "notes": ["The mesh of phonons stands for a supercell 12 Å wide. The electrons' smearing of 0.4 eV, with which the phonons were calculated, can hide a weak charge-density wave. For the sums over the Fermi surface, the phonons and their coupling were interpolated onto a much denser mesh.", "The resistivity that is given without an axis is the inverse of the conductivity's mean over directions, the mean free path is a mean too, and the plasma energy a root mean square.", "In our tests on 19 superconductors, which were without spin–orbit coupling, λ in PBEsol missed the value inferred from experiment by a factor of 1.4 on average.", "It's in PBEsol since we don't run r²SCAN's linear response with spin–orbit coupling."], "caution": "Some of these results are doubtful; see the notes after them.", "values": {"resistivity_300K_microohm_cm": 13, "resistivity_by_axis_300K_microohm_cm": {"a": 17, "c": 9.1}, "resistivity_rise_300K_percent_per_K": 0.37, "resistivity_77K_microohm_cm": 2.2, "resistivity_of_8nm_wire_along_best_of_three_axes_300K_microohm_cm": 19, "current_weighted_mean_free_path_300K_nm": 11, "drude_lifetime_300K_fs": 13, "electronic_thermal_conductivity_by_wiedemann_franz_300K_W_per_m_K": 56, "plasma_energy_eV": 5.3, "plasma_energy_by_axis_eV": {"a": 4.9, "c": 6.2}, "root_mean_square_fermi_speed_1e6_m_per_s": 0.78, "states_of_both_spins_at_fermi_level_per_eV_per_atom": 0.31, "electron_phonon_coupling_lambda": 0.32, "transport_electron_phonon_coupling": 0.33, "phonon_energy_below_which_half_of_the_transport_coupling_lies_meV": 14, "phonon_energy_below_which_half_of_the_resistivity_at_77K_lies_meV": 12}, "structure": {"cell": {"a": 4.162, "c": 10.147}, "sites": [["Y", "2a", 0, 0, 0], ["Pd", "2c", 0, 0.5, 0.25], ["Au", "2d", 0, 0.5, 0.75], ["Si", "4e", 0, 0, 0.3868]], "relaxed_in": "r²SCAN", "starting_structure": "a calculated one from the Open Quantum Materials Database"}, "ground_state": {"method": "r²SCAN", "program": "dft", "energy_above_hull_meV_per_atom": 0, "magnetic_order": "none"}, "notes_on_the_results": {"notes": ["The values aren't for the structure given, but for the one to which it relaxes again in PBEsol without spin–orbit coupling, where its volume is 1.9% smaller.", "In μΩ cm, the resistivity is 1207 times the transport coupling, λ_tr, over the square of the plasma energy in eV, times 0.95 for how fully 300 K excites the phonons, and times 0.97 for the rest: the current favours the states that scatter least, and the bands change within kT of the Fermi level. The rise with temperature and the value at 77 K are by Ziman's formula, which at 77 K lay 10 to 80% above the full Boltzmann equation in our tests.", "The wire is a square one along c, the best of three directions at right angles, whose walls scatter every electron diffusely. Wires in other directions may differ: in our two tests on cubic metals, they gave up to 7% more in NiAl, and about twice as much in ReO₃.", "The mean free path isn't scaled to the converged plasma energy, and its convergence with the mesh for the Fermi surface wasn't checked. With an eighth of the points on the mesh for the Fermi surface, the resistivity comes out within 1%, and the wire's differs by under 1%. The full mesh's density of states is within 3% of the converged one. The phonons' own mesh wasn't refined. At q = (0.5, 0, 0.5) in the reciprocal axes of the cell that is given, where a distortion would double the primitive cell, the phonons are merely interpolated, so an instability there could be missed."]}, "run_times": {"this_property": ["PBEsol single point, 2 runs (5 atoms): 5 s (128 k-points) and 15 s (1,125 k-points) on 4 vCPUs (Intel Xeon).", "PBEsol relaxation (5 atoms, 512 k-points, 6 steps): 14 s on 4 vCPUs (Intel Xeon).", "PBEsol+SOC DFPT electron–phonon coupling with its ground state, Boltzmann resistivity and Eliashberg equations (5 atoms, 432 k-points, 16-point q-mesh, 16,000-point fine k- and q-mesh): 3.2 h on 60 vCPUs (Intel Xeon).", "Together these used 189 vCPU-hours."]}}